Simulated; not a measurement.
{"formula": "La2AuAl7", "space_group": "P-4m2", "property": "plasma frequency and Fermi velocity", "method": {"name": "r²SCAN", "program": "The DFT code and BoltzTraP2 26.3.1", "known_error": "In our tests on 28 metals, its plasma frequencies missed the measured ones by 13% in the median and were mostly too high, most of all in the magnets Fe and FeSn, at 1.7 and 2.6 times the measured."}, "notes": ["BoltzTraP2 interpolated the bands from 1632 irreducible k-points. The sums over the Fermi surface are at 300 K, without spin–orbit coupling. The plasma frequency is Drude's, unscreened. All electrons are taken to have one mean free path λ, which isn't calculated. Correlations that make electrons heavier are left out."], "caution": "The crystal's structure or ground state is in some doubt; see the notes after the results.", "structure": {"cell": {"a": 4.36, "c": 11.018}, "sites": [["La", "2g", 0, 0.5, 0.2504], ["Au", "1a", 0, 0, 0], ["Al", "1b", 0.5, 0.5, 0], ["Al", "1c", 0.5, 0.5, 0.5], ["Al", "1d", 0, 0, 0.5], ["Al", "2g", 0, 0.5, 0.6377], ["Al", "2g", 0, 0.5, 0.8699]], "relaxed_in": "r²SCAN", "starting_structure": "a calculated one from the Alexandria database"}, "values": {"plasma_frequency_eV": 2.12, "rms_fermi_velocity_1e5_m_per_s": 3.9, "resistivity_times_mean_free_path_1e-16_ohm_m2": 47.0, "lowest_plasma_frequency_eV": 1.73, "highest_plasma_frequency_eV": 2.29, "resistivity_times_mean_free_path_along_best_axis_1e-16_ohm_m2": 40.8, "resistivity_times_mean_free_path_along_worst_axis_1e-16_ohm_m2": 67.4}, "ground_state": {"method": "r²SCAN", "program": "dft", "energy_above_hull_meV_per_atom": 38, "magnetic_order": "none"}, "notes_on_the_results": {"notes": ["The plasma frequency is 2.29 eV in the ab plane and 1.73 along c, with a root mean square of 2.12. On their own k-mesh, these sums have 0.24 states per eV and atom at the Fermi level.", "The resistivity times λ is 40.8 × 10⁻¹⁶ Ω m² in the ab plane and 67.4 along c, with a harmonic mean of 47.0.", "The remaining notes are on the crystal's structure and ground state.", "The crystal lies 38 meV per atom above another structure of this formula, one built by analogy with a form of La₂AuGa₇, in space group P4mm."]}, "run_times": {"this_property": ["r²SCAN single point with band energies (10 atoms, 256 k-points, bands at 50 k-points): 51 s on 4 vCPUs (Intel Xeon).", "r²SCAN single point with band energies, 8 runs (10 atoms, 256 k-points): from 5 s (bands at 105 k-points) to 58 s (bands at 1,632 k-points) on 16 vCPUs, summing to 3.9 min.", "BoltzTraP2, band interpolation and Boltzmann transport, 5 runs (10 atoms): from 3 s (4 bands, 50 irreducible k-points) to 17 s (5 bands, 1,632 irreducible k-points) on 4 vCPUs (Intel Xeon), summing to 32 s.", "Together these used 67 vCPU-minutes."]}}